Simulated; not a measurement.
{"formula": "K2Mo3As4O20", "space_group": "C2/c", "property": "electric field gradients and quadrupole couplings", "method": {"name": "r²SCAN", "program": "dft", "known_error": "In our tests on 74 crystals, 83 quadrupole couplings of various elements lay typically 10% from the measured ones, and within 25% four times in five, though small ones can be far off."}, "notes": ["The gradients are for atoms at rest. Vzz is the tensor's principal value of largest size. A coupling is the size of eQVzz/h, for the isotope's tabulated quadrupole moment Q (Stone, IAEA, INDC(NDS)-0833, 2021). A site's number counts its element's sites in the structure's order.", "The remaining notes are on the crystal's structure and ground state.", "In a wide-gap oxide of Ti, V, Nb, Ta, Mo or W, the gap in r²SCAN is typically 0 to 15% below the measured edge of absorption, by our tests."], "caution": "Some of these results are doubtful; see the notes after them.", "structure": {"cell": {"a": 17.553, "b": 8.928, "c": 12.042, "beta": 112.94}, "sites": [["K", "8f", 0.0974, 0.25, 0.1041], ["Mo", "4e", 0, 0.9249, 0.25], ["Mo", "8f", 0.1674, 0.4982, 0.8609], ["As", "8f", 0.1407, 0.1524, 0.4611], ["As", "8f", 0.1814, 0.1563, 0.7321], ["O", "8f", 0.0337, 0.1944, 0.8686], ["O", "8f", 0.042, 0.1155, 0.3756], ["O", "8f", 0.0796, 0.4905, 0.2351], ["O", "8f", 0.1092, 0.0322, 0.7361], ["O", "8f", 0.1337, 0.4623, 0.9719], ["O", "8f", 0.1382, 0.2436, 0.5911], ["O", "8f", 0.1786, 0.2769, 0.3903], ["O", "8f", 0.2005, 0.0028, 0.5115], ["O", "8f", 0.2003, 0.2913, 0.8362], ["O", "8f", 0.2314, 0.4319, 0.244]], "relaxed_in": "r²SCAN", "starting_structure": "a measured one from the Crystallography Open Database"}, "values": {"sites": {"K": {"Vzz_1e21_V_per_m2": 2.01, "asymmetry": 0.22, "isotope": "39K", "quadrupole_coupling_size_MHz": 2.93, "highest_NQR_line_MHz": 1.48}, "Mo1": {"Vzz_1e21_V_per_m2": 10.8, "asymmetry": 0.88, "isotope": "95Mo", "quadrupole_coupling_size_MHz": 5.75, "highest_NQR_line_MHz": 1.55}, "Mo2": {"Vzz_1e21_V_per_m2": 10.4, "asymmetry": 0.88, "isotope": "95Mo", "quadrupole_coupling_size_MHz": 5.54, "highest_NQR_line_MHz": 1.49}, "As1": {"Vzz_1e21_V_per_m2": 13.2, "asymmetry": 0.51, "Vzz_axis": "towards a neighbouring O", "isotope": "75As", "quadrupole_coupling_size_MHz": 99.5, "highest_NQR_line_MHz": 51.9}, "As2": {"Vzz_1e21_V_per_m2": -8.73, "asymmetry": 0.99, "isotope": "75As", "quadrupole_coupling_size_MHz": 65.7, "highest_NQR_line_MHz": 37.8}, "O1": {"Vzz_1e21_V_per_m2": 7.74, "asymmetry": 0.1, "isotope": "17O", "quadrupole_coupling_size_MHz": 4.79, "highest_NQR_line_MHz": 1.43}, "O2": {"Vzz_1e21_V_per_m2": 13.9, "asymmetry": 0.34, "isotope": "17O", "quadrupole_coupling_size_MHz": 8.63, "highest_NQR_line_MHz": 2.53}, "O3": {"Vzz_1e21_V_per_m2": 7.18, "asymmetry": 0.18, "isotope": "17O", "quadrupole_coupling_size_MHz": 4.45, "highest_NQR_line_MHz": 1.33}, "O4": {"Vzz_1e21_V_per_m2": 13.3, "asymmetry": 0.41, "isotope": "17O", "quadrupole_coupling_size_MHz": 8.21, "highest_NQR_line_MHz": 2.39}, "O5": {"Vzz_1e21_V_per_m2": 7.01, "asymmetry": 0.1, "isotope": "17O", "quadrupole_coupling_size_MHz": 4.34, "highest_NQR_line_MHz": 1.3}, "O6": {"Vzz_1e21_V_per_m2": 14.5, "asymmetry": 0.71, "isotope": "17O", "quadrupole_coupling_size_MHz": 8.98, "highest_NQR_line_MHz": 2.49}, "O7": {"Vzz_1e21_V_per_m2": 13.9, "asymmetry": 0.32, "isotope": "17O", "quadrupole_coupling_size_MHz": 8.63, "highest_NQR_line_MHz": 2.54}, "O8": {"Vzz_1e21_V_per_m2": 14.1, "asymmetry": 0.18, "isotope": "17O", "quadrupole_coupling_size_MHz": 8.72, "highest_NQR_line_MHz": 2.6}, "O9": {"Vzz_1e21_V_per_m2": 14.0, "asymmetry": 0.13, "isotope": "17O", "quadrupole_coupling_size_MHz": 8.68, "highest_NQR_line_MHz": 2.6}, "O10": {"Vzz_1e21_V_per_m2": 14.4, "asymmetry": 0.14, "isotope": "17O", "quadrupole_coupling_size_MHz": 8.94, "highest_NQR_line_MHz": 2.67}}}, "ground_state": {"method": "r²SCAN", "program": "dft", "energy_above_hull_meV_per_atom": 7, "magnetic_order": "none"}, "notes_on_the_results": {"notes": ["By Löwdin's projections, As1's p orbital along the axis of Vzz holds 0.65 electrons, and the two across it 0.66 each on average; As2's p orbital along the axis of Vzz holds 0.65 electrons, and the two across it 0.65 each on average. These counts move charge from anions to cations, so they compare only between sites with like neighbours, and to about 0.03 electron. In our tests an imbalance of under 0.2 electron followed the gradient poorly.", "Where the asymmetry is near 1, Vzz's sign and axis say little."]}, "run_times": {"this_property": ["r²SCAN single point with electric field gradients (58 atoms, 60 k-points): 26 s on 16 vCPUs (AMD EPYC).", "r²SCAN single point (58 atoms, 60 k-points): 93 s on 16 vCPUs (Intel Xeon).", "Together these used 32 vCPU-minutes."]}}